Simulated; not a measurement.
{"formula": "SrSi7P10", "space_group": "P1", "property": "point defect", "of": {"defect": "Li on Sr's site"}, "method": {"name": "DD-RSH-CAM supercell at one k-point, with the atoms held where r²SCAN left them after a search in PBEsol, and corrected for its size", "program": "VASP 6.6.1, with our DFT code for the band gap and the permittivities, and pydefect 0.10.1 for the correction", "known_error": "Four deep acceptors' levels were 0.4 to 1.2 eV deeper than measured."}, "notes": ["Charges from +1 to −1 were calculated, in a supercell of 54 atoms whose images lie 9.5 Å apart. There, at one mean-value k-point, away from Γ, VASP relaxed eight defect structures with PBEsol, and then, with r²SCAN, the best at each charge that the defect held. A relaxation stops, often at its first step in the second functional, once it is predicted to gain under 4 meV more in the first or 8 meV in the second, and that gain is counted. One that runs out of steps may have up to 50 meV left. The size correction (after Kumagai and Oba) uses a static permittivity of 14.8 to 19.0 by axis."], "caution": "Some of these results are doubtful; see the notes after them.", "structure": {"cell": {"a": 6.185, "b": 8.095, "c": 8.193, "alpha": 106.77, "beta": 99.14, "gamma": 105.19}, "sites": [["Sr", "1a", -0.0001, 0.0031, 0.0009], ["Si", "1a", 0.0431, 0.8233, 0.4481], ["Si", "1a", 0.2342, 0.5837, 0.0865], ["Si", "1a", 0.4197, 0.2963, 0.7406], ["Si", "1a", 0.4875, 0.6384, 0.5226], ["Si", "1a", 0.5702, 0.0096, 0.363], ["Si", "1a", 0.6662, 0.3803, 0.1713], ["Si", "1a", 0.9501, 0.4617, 0.6196], ["P", "1a", 0.1027, 0.3513, 0.8182], ["P", "1a", 0.2136, 0.7252, 0.6468], ["P", "1a", 0.28, 0.092, 0.4569], ["P", "1a", 0.3508, 0.4269, 0.2509], ["P", "1a", 0.443, 0.8462, 0.081], ["P", "1a", 0.5452, 0.1608, 0.9139], ["P", "1a", 0.6722, 0.5546, 0.7285], ["P", "1a", 0.7579, 0.9046, 0.5586], ["P", "1a", 0.8392, 0.2518, 0.3473], ["P", "1a", 0.9161, 0.6389, 0.1644]], "relaxed_in": "r²SCAN", "starting_structure": "a calculated one from the Open Quantum Materials Database"}, "values": {"host_band_gap_eV": 1.36, "stable_charges": [1, 0, -1], "transition_levels": [{"charges": "+1/0", "above_valence_band_eV": 0.29, "below_conduction_band_eV": 1.07}, {"charges": "0/-1", "above_valence_band_eV": 0.49, "below_conduction_band_eV": 0.87}]}, "ground_state": {"method": "r²SCAN", "program": "our DFT code", "energy_above_hull_meV_per_atom": 0, "magnetic_order": "none"}, "notes_on_the_results": {"notes": ["VASP then ran DD-RSH-CAM on three of the defect's structures and on the perfect cell, with the atoms held. Those are the states that were stable in r²SCAN or might become so, and the hybrid hasn't tested any other charge. The valence-band top is the perfect cell's highest level, moved by r²SCAN's step from its k-point to the true top, and the gap of 1.4 eV is DD-RSH-CAM's by our DFT code. DD-RSH-CAM's share of exact exchange falls from 100% at short range to 10% at long range, which is the inverse of the crystal's electronic permittivity, and is half way between at 0.4 Å.", "As the Fermi level rises through the gap, the defect's charge goes from +1 to 0, then −1. (+1/0) lies 0.29 eV above the valence-band top and 1.07 eV below the conduction-band bottom. (0/−1) lies 0.49 eV above the valence-band top and 0.87 eV below the conduction-band bottom.", "Counting from the valence-band top, the study from r²SCAN's energies, in HSE06's gap of 1.4 eV, has (+1/0) at 0.23 eV; (0/−1) at 0.48 eV. That puts (+1/0) 1.13 eV and (0/−1) 0.88 eV below HSE06's conduction-band bottom.", "At a charge of −1, it has 6 P at 2.59 to 3.64 Å, where Sr had 12 P at 3.36 to 3.77 Å (of which 6 P are now 3.79 to 4.70 Å away), and lies 1.2 Å off the site. At a charge of 0, with one unpaired electron and 56% of the atoms' spin on one P, it has 4 P at 2.50 to 3.68 Å, where Sr had 12 P at 3.36 to 3.77 Å (of which 8 P are now 3.69 to 4.96 Å away), and lies 1.5 Å off the site. At a charge of +1, it has 5 P at 2.50 to 3.59 Å, where Sr had 12 P at 3.36 to 3.77 Å (of which 7 P are now 3.74 to 4.90 Å away), and lies 1.5 Å off the site, and one P atom has moved 1.0 Å off its site.", "Places off the site weren't searched at a charge of −1, and so small an ion may lie lower at one. This Li has no valence electron left to give once the defect's charge is −1, so at +1 the further holes are on the host's atoms, some of which may have formed a new bond. Only the nearest neighbours are listed, so longer bonds may be left out.", "The charge 0 is stable by only 0.10 eV, which is within this method's error, so it may not be stable at all.", "The remaining notes are on the crystal's structure and ground state.", "At its size, the gap in r²SCAN is typically 20 to 40% too narrow, by our tests, and can be under half the real one."]}, "run_times": {"this_property": ["Our DFT code, r²SCAN DFPT permittivity and Born charges with their ground state (18 atoms, 80 k-points, further k-points of its own for the field's response): 1.7 min on 16 vCPUs (AMD EPYC).", "Our DFT code, RPA@r²SCAN dielectric matrix at one q-point with its ground state (18 atoms, 2 k-points, 1,529 empty bands, 150 eV screening cutoff): 50 s on 16 vCPUs (AMD EPYC).", "Our DFT code, DD-RSH-CAM single point (18 atoms, 45 k-points): 3.1 min on 32 vCPUs (AMD EPYC).", "Our DFT code, DD-RSH-CAM's screened stand-in single point with band energies (18 atoms, 45 k-points, bands at 5 k-points): 4.0 min on 32 vCPUs (AMD EPYC).", "Our DFT code, r²SCAN single point (18 atoms, 36 k-points): 31 s on 4 vCPUs (AMD EPYC).", "Our DFT code, HSE06 single point with band energies (18 atoms, 45 k-points, bands at 5 k-points): 3.4 min on 32 vCPUs (AMD EPYC).", "Our DFT code, r²SCAN single point with band energies (18 atoms, 60 k-points, bands at 4 k-points): 13 s on 16 vCPUs (AMD EPYC).", "Our DFT code, r²SCAN DFPT Γ-point phonons, permittivity and Born charges with their ground state (18 atoms, 80 k-points, further k-points of its own for the field's response): 3.3 min on 16 vCPUs (AMD EPYC).", "pydefect, finite-size charge corrections, 9 runs: 2 to 3 s each on 4 vCPUs, summing to 21 s.", "Its runs, timed or not, include those on the perfect crystal, and the semilocal search for the defect's structures."]}}